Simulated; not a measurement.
{"formula": "NbMnGe", "space_group": "Pnma", "property": "relaxed structure and formation energy", "method": {"name": "r²SCAN", "program": "dft", "known_error": "On magnetic metals in our tests, it missed measured formation enthalpies by 0.08 eV per atom and volumes by 2% on average. Its competing phases and elements may have used any of our builds. Put on one zero, their energies agreed within 0.13 meV per atom in nine of ten, but about one magnetic run in fifty ended in another state."}, "notes": ["A learned potential took the relaxation's first steps, and DFT finished it. No distortion of lower symmetry was looked for, except any that an order of spins or orbitals brings, so the crystal may be unstable against one.", "The hull is built from a list of measured and predicted phases of these elements, in the same method. Most of those were relaxed by a learned potential and then loosely by DFT, which in a few left the potential's cell as it was.", "In our tests the cohesive energies of 22 transition metals missed by 0.4 eV per atom on average, and a compound carries its elements' errors in proportion.", "The states at the Fermi level are averaged over about 0.1 eV.", "The formation energy is relative to bcc Nb, antiferromagnetic δ-Mn (lower in r²SCAN than its usual form) and diamond Ge.", "r²SCAN can give a metal moments that are too large, or that the real one lacks, and can choose the wrong order."], "caution": "Some of these results are doubtful; see the notes after them.", "structure": {"cell": {"a": 6.456, "b": 3.63, "c": 7.712}, "sites": [["Nb", "4c", 0.0412, 0.25, 0.1773], ["Mn", "4c", 0.1368, 0.25, 0.5631], ["Ge", "4c", 0.2559, 0.25, 0.8715]], "relaxed_in": "r²SCAN", "before_relaxation": {"source": "a calculated one from the Open Quantum Materials Database", "space_group": "Pnma", "cell": {"a": 6.47, "b": 3.621, "c": 7.653}, "sites": [["Nb", "4c", 0.038, 0.25, 0.1752], ["Mn", "4c", 0.1359, 0.25, 0.5622], ["Ge", "4c", 0.2593, 0.25, 0.8707]]}}, "values": {"formation_energy_eV_per_atom": -0.416, "energy_above_hull_meV_per_atom": 16, "cohesive_energy_eV_per_atom": 4.93, "band_gap_eV": 0.0, "states_at_fermi_level_per_eV_per_atom": 0.51, "unenhanced_sommerfeld_coefficient_mJ_per_K2_per_mol_of_atoms": 1.2, "density_g_per_cm3": 8.1, "volume_Å3_per_atom": 15.06, "magnetic_order": "ferromagnetic", "kind_of_order_is_decided_in_this_method": false, "net_moment_μB_per_formula_unit": 2.33, "dimensions_of_bonding": 3, "is_polar": false, "nearest_neighbours_Å": {"Mn–Ge": 2.44, "Nb–Ge": 2.67}, "neighbours": {"Nb": "5 Ge (2 at 2.67, 2 at 2.69 and 1 at 2.74 Å), 6 Mn at 2.90 to 3.20 Å and 4 Nb (2 at 3.32 and 2 at 3.42 Å)", "Mn": "4 Ge (2 at 2.44, 1 at 2.50 and 1 at 2.51 Å), 2 Mn at 2.71 Å and 6 Nb at 2.90 to 3.20 Å", "Ge": "4 Mn (2 at 2.44, 1 at 2.50 and 1 at 2.51 Å) and 5 Nb (2 at 2.67, 2 at 2.69 and 1 at 2.74 Å)"}, "shortest_distances_of_other_pairs_Å": {"Ge–Ge": 3.63}, "lowest_mixture_of_other_formulas": [{"formula": "Nb5Ge3", "space_group": "I4/mcm", "share_of_atoms": 0.533, "formation_energy_eV_per_atom": -0.555, "structure_is_from": "Alexandria"}, {"formula": "Mn5Ge2", "space_group": "Ibam", "share_of_atoms": 0.467, "formation_energy_eV_per_atom": -0.169, "structure_is_from": "the Materials Project"}], "energy_above_that_mixture_meV_per_atom": -42}, "measured": ["Measured on MnNbGe (P-62m): volume 14.94 Å³/atom (diffraction)."], "notes_on_the_results": {"notes": ["The crystal lies 16 meV per atom above another structure of this formula, in space group P-62m. That structure has a formation energy of −0.433 eV per atom and 15.4 Å³ per atom, and is listed with 18 atoms in its primitive cell. On its own mesh of k-points, that structure's gap is zero in r²SCAN.", "The relaxed crystal is itself among the listed phases, one built by analogy with a form of NbNiGe.", "The magnetic order is undecided, since the lowest states are too close to rank with confidence."]}, "run_times": {"relaxation_and_ground_state": ["The learned potential PET-OMat, first guess at the structure, which DFT may not use (12 atoms): 8 s on 4 vCPUs (AMD EPYC).", "r²SCAN single point, 8 runs (12 atoms): from 8 s (168 k-points, light settings) to 29 s (168 k-points, spin-polarised, light settings) on 4 vCPUs, summing to 2.4 min.", "r²SCAN single point, 11 runs (spin-polarised): from 8 s (12 atoms, 168 k-points, light settings) to 46 s (24 atoms, 96 k-points, light settings) on 16 vCPUs, summing to 3.8 min.", "r²SCAN relaxation, 3 runs (12 atoms, 216 k-points, spin-polarised, 6 steps): 22 to 32 s each on 16 vCPUs (AMD EPYC), summing to 83 s.", "r²SCAN single point (12 atoms, 168 k-points, spin-polarised, light settings): 59 s on 4 vCPUs (AMD EPYC).", "r²SCAN single point with band energies (12 atoms, 480 k-points, bands at 226 k-points, spin-polarised): 28 s on 16 vCPUs (AMD EPYC).", "Together these used 1.7 vCPU-hours."]}}